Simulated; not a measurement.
{"formula": "Tl2SrPuS4", "space_group": "P2/m", "property": "band gap", "method": {"name": "HSE06, without phonons or spin–orbit coupling", "program": "dft", "known_error": "We have no test on such magnets, and in our tests on four magnetic dioxides of actinides HSE06 missed the measured gap by 0.3 eV on average."}, "notes": ["Whether the gap is direct is judged in the zone of the magnetic cell, which is twice as large as the crystal's primitive cell and folds its bands.", "Spin–orbit coupling, which is left out, splits a partly filled f shell, and may change this gap markedly.", "The remaining notes are on the crystal's structure and ground state.", "A partly filled 5f shell has several states in r²SCAN, and a calculation can end in one that is up to 0.1 eV per atom above the lowest, with another gap and another ranking of the magnetic orders.", "r²SCAN puts the filled 5f levels of plutonium too high and the empty ones too low, so the real gap may be much wider than r²SCAN's.", "r²SCAN+rVV10 can choose the wrong magnetic order, or give one to a crystal that really has none."], "caution": "The crystal's structure or ground state is in some doubt; see the notes after the results.", "values": {"band_gap_eV": 0.78, "gap_type": "indirect", "least_direct_gap_eV": 1.1, "band_gap_with_spin_orbit_eV": null}, "structure": {"cell": {"a": 7.191, "b": 4.154, "c": 7.72, "beta": 108.13}, "sites": [["Tl", "1a", 0, 0, 0], ["Tl", "1e", 0.5, 0.5, 0], ["Sr", "1f", 0, 0.5, 0.5], ["Pu", "1g", 0.5, 0, 0.5], ["S", "2m", 0.2661, 0, 0.7076], ["S", "2n", 0.2868, 0.5, 0.2973]], "relaxed_in": "r²SCAN+rVV10", "starting_structure": "a calculated one from the Alexandria database"}, "ground_state": {"method": "r²SCAN+rVV10", "program": "dft", "energy_above_hull_meV_per_atom": 37, "band_gap_eV": 0.26, "band_gap_with_spin_orbit_eV": 0.24, "magnetic_order": "antiferromagnetic"}, "notes_on_the_results": {"notes": ["HSE06 with spin–orbit coupling isn't set up here for magnets. The change that the coupling makes in r²SCAN+rVV10 would leave a gap of 0.76 eV, but what it does to this partly filled shell there needn't hold in HSE06.", "The remaining notes are on the crystal's structure and ground state.", "The ground state's moments on plutonium are the spins alone, without the orbital moments that spin–orbit coupling brings. The real moments on plutonium, and their order, may be quite different, or they may vanish."]}, "run_times": {"this_property": ["HSE06 single point with band energies (16 atoms, 3×3×3 k-mesh, bands at 8 k-points, spin-polarised): 10 min on 16 vCPUs (Intel Xeon).", "HSE06 single point with band energies (16 atoms, 3×3×3 k-mesh, bands at 8 k-points, spin-polarised): 8.0 min on 32 vCPUs (Intel Xeon).", "PBEsol+U single point, with its SCF unconverged (16 atoms, 6 k-points, spin-polarised): 3.4 min on 4 vCPUs (Intel Xeon).", "PBEsol+U single point, 6 runs (16 atoms, 6 k-points, spin-polarised): 20 s to 5.2 min each on 4 vCPUs (Intel Xeon), summing to 8.7 min.", "PBEsol+U search for the lowest filling of the orbitals (16 atoms, 6 k-points, spin-polarised, light settings): 5.0 min on 4 vCPUs (Intel Xeon).", "Together these used 8.1 vCPU-hours."]}}